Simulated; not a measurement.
{"formula": "C8H16Mn3N6O16", "space_group": "P-1", "property": "effective masses", "method": {"name": "r²SCAN+U+rVV10 without spin–orbit coupling or phonons, as the bare bands' conductivity masses, averaged over each edge's carriers at 300 K", "program": "The DFT code and BoltzTraP2 26.3.1"}, "notes": ["A carrier's mass is the harmonic mean over directions.", "The distance to the next band is the least at one k-point, among the states within 0.1 eV of the edge.", "A density-of-states mass is that of one band with both spins which would hold as many carriers.", "The moments are held in their order, which a real crystal may have lost at 300 K. Another order, even of nearly the same energy, can halve or double a heavy mass.", "Values are capped at 50 mₑ. A heavier mass is only rough, and the interpolation's noise can make it far too light.", "These masses can depend strongly on the U, and with the same U two codes differed by a quarter in one of our tests. Real carriers in such a crystal may hop as small polarons, which are left out.", "Coordinates of k are in the reciprocal axes of the conventional cell.", "The remaining notes are on the crystal's structure and ground state.", "In our tests on oxides of divalent Mn or Ni, the gap in r²SCAN with a U was mostly too narrow, by up to 1.8 eV.", "r²SCAN+U+rVV10 can choose the wrong magnetic order, or give one to a crystal that really has none."], "caution": "Some of these results are doubtful; see the notes after them.", "structure": {"cell": {"a": 7.115, "b": 7.213, "c": 9.628, "alpha": 80.69, "beta": 88.3, "gamma": 76.74}, "sites": [["Mn", "1a", 0, 0, 0], ["Mn", "2i", 0.2793, 0.64, 0.4083], ["C", "2i", 0.3151, 0.481, 0.7331], ["C", "2i", 0.3644, 0.9017, 0.8253], ["C", "2i", 0.4192, 0.8053, 0.9713], ["C", "2i", 0.4483, 0.3571, 0.8439], ["O", "2i", 0.0275, 0.2639, 0.5932], ["O", "2i", 0.0475, 0.2717, 0.0315], ["O", "2i", 0.1507, 0.5673, 0.7626], ["O", "2i", 0.1957, 0.0068, 0.8103], ["O", "2i", 0.2076, 0.3805, 0.3476], ["O", "2i", 0.3209, 0.9065, 0.4656], ["O", "2i", 0.3878, 0.4887, 0.6099], ["O", "2i", 0.4835, 0.8734, 0.727], ["N", "2i", 0.2882, 0.8323, 0.0735], ["N", "2i", 0.3724, 0.7281, 0.1916], ["N", "2i", 0.4129, 0.3129, 0.9813], ["H", "2i", 0.0339, 0.6496, 0.9062], ["H", "2i", 0.0978, 0.1581, 0.6636], ["H", "2i", 0.1065, 0.2709, 0.5087], ["H", "2i", 0.0808, 0.4058, 0.3014], ["H", "2i", 0.176, 0.3027, 0.0247], ["H", "2i", 0.3034, 0.2962, 0.2963], ["H", "2i", 0.3737, 0.8983, 0.56], ["H", "2i", 0.3986, 0.9716, 0.3979]], "relaxed_in": "r²SCAN+U+rVV10 (U = 1.7 eV on Mn)", "starting_structure": "a measured one from the Crystallography Open Database"}, "values": {"electron_mass_mₑ": 8.4, "electron_masses_by_direction_mₑ": {"at 17° from [10−1]": 4.8, "at 13° from [101]": 8.4, "at 5° from b": 31}, "electron_density_of_states_mass_mₑ": 6.2, "effective_density_of_conduction_states_at_300_K_per_cm3": 3.8e+20, "conduction_bottom_at": "zone-boundary point k = (0.5, 0, −0.5)", "distance_to_the_next_conduction_band_of_its_spin_eV": 0.02, "distance_to_the_conduction_bottom_of_the_other_spin_eV": 0.02, "hole_mass_mₑ": 7.1, "hole_masses_by_direction_mₑ": {"at 3° from [110]": 4.1, "at 2° from [1−10]": 5.6, "normal to the ab plane": "over 50"}, "hole_density_of_states_mass_mₑ": 4.2, "effective_density_of_valence_states_at_300_K_per_cm3": 2.1e+20, "valence_top_at": "zone-boundary point k = (0, 0.5, 0)", "distance_to_the_next_valence_band_of_its_spin_eV": 0.41, "distance_to_the_valence_top_of_the_other_spin_eV": 0.6}, "ground_state": {"method": "r²SCAN+U+rVV10", "program": "dft", "energy_above_hull_meV_per_atom": 115, "magnetic_order": "ferrimagnetic", "kind_of_order_is_decided_in_this_method": false}, "notes_on_the_results": {"notes": ["Holes, whose edge lies at the zone-boundary point k = (0, 0.5, 0): 4.09 mₑ at 3° from [110], 5.63 at 2° from [1−10] and 2300 normal to the ab plane, with a harmonic mean of 7.10. Their density-of-states mass, that of one band with both spins which would hold as many carriers as all their valleys do, is 4.18 mₑ. At the edge's own wavevector, the next band of its spin lies 0.57 eV lower. Among the states within 0.1 eV of the edge, that vertical distance falls to about 0.41 eV. The other spin's edge lies about 0.60 eV lower.", "The remaining notes are on the crystal's structure and ground state.", "The magnetic order is undecided, since the lowest states are too close to rank with confidence.", "The gap depends on the order: in r²SCAN+U+rVV10 and on the same k-points, another state, with opposed spins and no net moment, has a gap that is 0.09 eV wider."], "on_the_method": {"known_error": "We have no test on magnets or on bands as narrow as its electrons' and holes', whose masses depend strongly on the functional and the U, and whose real carriers often hop as small polarons."}}, "run_times": {"this_property": ["r²SCAN+U+rVV10 single point with band energies, 4 runs (49 atoms, 90 k-points, spin-polarised): from 2.1 min (bands at 62 k-points) to 4.3 min (bands at 308 k-points) on 16 vCPUs (AMD EPYC), summing to 15 min.", "BoltzTraP2, band interpolation and Boltzmann transport (49 atoms, 9 bands, 330 irreducible k-points): 6 s on 4 vCPUs (AMD EPYC).", "Together these used 3.9 vCPU-hours."]}}